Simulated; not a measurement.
{"formula": "Ba2CaPd3O6", "space_group": "Fmmm", "property": "point defect", "of": {"defect": "La on Ba's site", "site": ["Ba", "8f", 0.25, 0.25, 0.25]}, "method": {"name": "HSE06 supercell at one k-point, with the atoms held where r²SCAN left them after a search in PBEsol, and corrected for its size", "program": "VASP 6.6.1, with our DFT code for the band gap and the permittivities, and pydefect 0.10.1 for the correction"}, "notes": ["Charges from +1 to −1 were calculated, in a supercell of 96 atoms whose images lie 11.5 Å apart. There, at one mean-value k-point, away from Γ, VASP relaxed twelve defect structures with PBEsol, and then, with r²SCAN, the best at each charge that the defect held. A relaxation stops, often at its first step in the second functional, once it is predicted to gain under 4 meV more in the first or 8 meV in the second, and that gain is counted. One that runs out of steps may have up to 50 meV left. The size correction (after Kumagai and Oba) uses a static permittivity of 12 to 67 by axis. Of two sites it is on the one that is lowest at a charge of +1, by 0.94 eV in PBEsol. Its other charges were started only there, and on another site its levels may differ.", "Only the nearest neighbours are listed, so longer bonds may be left out.", "In such a compound of Pd, HSE06's gap may be too wide as well as too narrow, and the levels' depths err with it.", "The remaining notes are on the crystal's structure and ground state.", "In our tests on compounds of Rh, Ir, Pd, Pt or Au with oxygen or a halogen, the gap in r²SCAN was typically 30 to 50% narrower than HSE06's, which may itself be too wide."], "caution": "Some of these results are doubtful; see the notes after them.", "values": {"host_band_gap_eV": 3.06, "stable_charges": [1, 0], "further_charges_may_be_stable": true, "transition_levels": [{"charges": "+1/0", "above_valence_band_eV": 1.92, "below_conduction_band_eV": 1.14}]}, "structure": {"cell": {"a": 8.768, "b": 11.472, "c": 15.015}, "sites": [["Ba", "8f", 0.25, 0.25, 0.25], ["Ba", "8h", 0, 0.2319, 0], ["Ca", "8i", 0, 0, 0.3291], ["Pd", "8g", 0.3257, 0, 0], ["Pd", "16n", 0.1584, 0, 0.1516], ["O", "16m", 0, 0.1175, 0.1947], ["O", "32p", 0.1875, 0.1171, 0.3986]], "relaxed_in": "r²SCAN", "starting_structure": "a measured one from the Crystallography Open Database"}, "ground_state": {"method": "r²SCAN", "program": "our DFT code", "energy_above_hull_meV_per_atom": 0, "magnetic_order": "none"}, "notes_on_the_results": {"notes": ["VASP then ran HSE06 on two of the defect's structures and on the perfect cell, with the atoms held. Those are the states that were stable in r²SCAN or might become so, with any other spin that lay lowest in PBEsol but that neither of the two could hold, and the hybrid hasn't tested any other charge. The valence-band top is the perfect cell's highest level, moved by r²SCAN's step from its k-point to the true top, and the gap of 3.1 eV is HSE06's by our DFT code.", "As the Fermi level rises through the gap, the defect's charge goes from +1 to 0. (+1/0) lies 1.92 eV above the valence-band top and 1.14 eV below the conduction-band bottom. No negative state was found to be stable in the gap.", "Counting from the valence-band top, the study from r²SCAN's energies, in the same gap, has (+1/0) at 1.98 eV.", "At a charge of +1, it has 8 O at 2.61 to 2.68 Å and 4 Pd at 3.24 Å, where Ba had 8 O at 2.76 to 2.79 Å and 4 Pd at 3.32 Å. At a charge of 0, with one unpaired electron and 68% of the atoms' spin on one Pd, it has 8 O at 2.40 to 2.72 Å and 4 Pd at 3.22 to 3.28 Å, where Ba had 8 O at 2.76 to 2.79 Å and 4 Pd at 3.32 Å.", "Where La has a partly filled d or f shell, its levels are less sure, since its structures and spins come from semilocal functionals, and a hybrid too can misplace such a shell. At a charge of −1 the extra electrons spread widely from each of the search's usual starting structures that settled in PBEsol, whose conduction band lies too low. So four distorted starting structures were relaxed again at a k-point where that band lies 0.10 eV higher. None gave a settled structure with those electrons localised in the gap. A DX centre isn't ruled out."], "on_the_method": {"known_error": "Twenty donors' levels were 0.13 eV from measured ones on average, but the eight deeper than 0.1 eV were 0.3 off and the worst 1.2."}}, "run_times": {"this_property": ["Our DFT code, r²SCAN single point (24 atoms, 32 k-points): 20 s on 4 vCPUs (Intel Xeon).", "Our DFT code, HSE06 single point with band energies (24 atoms, 32 k-points, bands at 5 k-points): 2.7 min on 16 vCPUs (AMD EPYC).", "Our DFT code, r²SCAN single point with band energies (24 atoms, 63 k-points, bands at 4 k-points): 27 s on 4 vCPUs (Intel Xeon).", "Our DFT code, r²SCAN DFPT Γ-point phonons, permittivity and Born charges with their ground state (24 atoms, 45 k-points, further k-points of its own for the field's response): 1.9 min on 16 vCPUs (AMD EPYC).", "Our DFT code, r²SCAN DFPT Γ-point phonons with their ground state (24 atoms, 189 k-points): 3.7 min on 16 vCPUs (AMD EPYC).", "pydefect, finite-size charge corrections, 12 runs: 2 to 4 s each on 4 vCPUs, summing to 29 s.", "Its runs, timed or not, include those on the perfect crystal, and the semilocal search for the defect's structures."]}}